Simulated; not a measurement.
{"formula": "RuNb3(PO4)6", "space_group": "R3", "property": "refractive index and optical absorption", "method": {"name": "r²SCAN by independent particles, moved to HSE06's gap, without excitons, local fields, phonons or spin–orbit coupling", "program": "dft", "known_error": "We have no test on magnets, and in our tests on 54 other crystals with direct gaps over 1.2 eV, it missed the refractive index measured below the gap by 3% on average."}, "notes": ["The onsets share the error of HSE06's gap. In our one test on a magnet of a 4d or 5d metal HSE06's gap was about 2 eV wider than the measured one, and in 44 magnetic insulators of 3d metals it missed by 0.7 eV on average.", "Coordinates of k are in the reciprocal axes of the conventional cell.", "The remaining notes are on the crystal's structure and ground state.", "r²SCAN can choose the wrong magnetic order, or give one to a crystal that really has none."], "caution": "Some of these results are doubtful; see the notes after them.", "structure": {"cell": {"a": 8.594, "c": 22.335}, "sites": [["Ru", "3a", 0, 0, 0.0022], ["Nb", "3a", 0, 0, 0.2174], ["Nb", "3a", 0, 0, 0.4993], ["Nb", "3a", 0, 0, 0.714], ["P", "9b", 0.005, 0.2806, 0.1055], ["P", "9b", 0.0049, 0.7183, 0.6084], ["O", "9b", 0.0055, 0.8185, 0.5511], ["O", "9b", 0.0045, 0.8158, 0.2666], ["O", "9b", 0.0574, 0.2156, 0.7606], ["O", "9b", 0.0716, 0.2184, 0.0538], ["O", "9b", 0.1461, 0.4788, 0.1172], ["O", "9b", 0.1585, 0.4737, 0.8302], ["O", "9b", 0.1799, 0.7188, 0.3278], ["O", "9b", 0.1862, 0.7374, 0.6161]], "relaxed_in": "r²SCAN", "starting_structure": "a guess, made by putting other elements into another crystal's structure, and relaxing or resizing it with learned potentials"}, "values": {"refractive_index_at_long_wavelengths": 1.86, "electronic_permittivity": 3.45, "refractive_index_at_589_nm": 2.01, "refractive_index_at_589_nm_by_polarisation": {"across c": 2.04, "along c": 1.97}, "birefringence_at_long_wavelengths": 0.026, "birefringence_at_589_nm": 0.065, "abbe_number": null, "onset_of_direct_absorption_at_1_per_μm_eV": 2.19, "onset_above_band_gap_eV": 0.03, "onset_of_direct_absorption_at_10_per_μm_eV": 2.78, "direct_absorption_at_589_nm_per_μm": 0, "efficiency_of_an_ideal_solar_cell_0.5_μm_thick_by_direct_absorption_percent": 15.9}, "ground_state": {"method": "r²SCAN", "program": "dft", "energy_above_hull_meV_per_atom": 0, "magnetic_order": "ferromagnetic", "kind_of_order_is_decided_in_this_method": false}, "notes_on_the_results": {"notes": ["Every transition is moved up by 1.41 eV, which makes the least direct gap 2.15 eV, as in HSE06. That is also its band gap.", "The transition across r²SCAN's least direct gap, at a point near k = (0, 0, 1.2), is forbidden or nearly so: its Kane energy 2|p|²/m is under 0.01 eV. No transition at that point up to 3.0 eV higher has a mean Kane energy of 1 eV.", "The polarisations' onsets lie close together: their spread, from where one reaches 1 per μm to where all do, is 0.02 eV.", "Up to 9 eV, the mean ε₂, smoothed, has peaks of 1.3 at 2.8 eV and 4.2 at 5.9 eV.", "The mean index rises by 0.0447 from 656 to 486 nm, for an Abbe number of 22.7, which doesn't count, since the crystal absorbs at or near those wavelengths.", "Sunlight (AM1.5G) offers 11.5 mA/cm² above the band gap of 2.15 eV, of which a film 500 nm thick on a mirror, with no reflection at its front, absorbs 9.4. With only the radiative loss of a perfect absorber with that gap, a film's efficiency would be 15.9%. That is as uncertain as the absorption near the edge.", "The shift exceeds the gap that it corrects, so the strength of the absorption near the edge is uncertain. Where that absorption is strong, the index is uncertain too, even at long wavelengths. In a magnet one shift for all transitions is crude, and those within an ion's own shell, which colour many such crystals, are missing.", "The remaining notes are on the crystal's structure and ground state.", "The magnetic order is undecided, since the lowest states are too close to rank with confidence. The spins lie 8.6 Å or more apart and hardly couple, so they would be paramagnetic at all but the lowest temperatures.", "Without a U, the gap in r²SCAN of a compound with moments on an open d shell can be several times too narrow.", "The ground state leaves out spin–orbit coupling, which is strong on Ru, and can change or remove the moments, and with them the order and any gap."]}, "run_times": {"this_property": ["HSE06 single point with band energies (34 atoms, 16 k-points, bands at 4 k-points, spin-polarised): 2.5 min on 16 vCPUs (AMD EPYC).", "r²SCAN single point with independent-particle optics, 2 runs (34 atoms, 98 k-points, spin-polarised): 87 s (1 k-point for the optics, 64 empty bands) and 16 min (122 empty bands) on 16 vCPUs (AMD EPYC).", "Together these used 5.3 vCPU-hours."]}}